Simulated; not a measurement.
{"formula": "MoPd2Ag", "space_group": "P4/mmm", "property": "relaxed structure and formation energy", "method": {"name": "r²SCAN", "program": "dft", "known_error": "On alloys and other crystals with few anions or none in our tests, it missed measured formation enthalpies by 0.05 eV per atom and volumes by 1.5% on average. Its competing phases and elements may have used any of our builds. Put on one zero, their energies agreed within 0.13 meV per atom in nine of ten, but about one magnetic run in fifty ended in another state."}, "notes": ["A learned potential took the relaxation's first steps, and DFT finished it. No distortion of lower symmetry was looked for, except any that an order of spins or orbitals brings, so the crystal may be unstable against one.", "The hull is built from a list of measured and predicted phases of these elements, in the same method. Most of those were relaxed by a learned potential and then loosely by DFT, which in a few left the potential's cell as it was.", "In our tests the cohesive energies of 22 transition metals missed by 0.4 eV per atom on average, and a compound carries its elements' errors in proportion.", "The states at the Fermi level are averaged over about 0.1 eV.", "The formation energy is relative to bcc Mo, fcc Pd (ferromagnetic in r²SCAN, unlike the real metal; the moments lower that metal by about 10 meV per Pd atom) and fcc Ag.", "Our list of phases has no other structure of this formula, so none was compared."], "structure": {"cell": {"a": 2.778, "c": 8.021}, "sites": [["Mo", "1a", 0, 0, 0], ["Pd", "2h", 0.5, 0.5, 0.2372], ["Ag", "1b", 0, 0, 0.5]], "relaxed_in": "r²SCAN", "before_relaxation": {"source": "a calculated one from the Alexandria database", "space_group": "P4/mmm", "cell": {"a": 2.818, "c": 8.018}, "sites": [["Mo", "1a", 0, 0, 0], ["Pd", "2h", 0.5, 0.5, 0.2359], ["Ag", "1b", 0, 0, 0.5]]}}, "values": {"formation_energy_eV_per_atom": -0.049, "energy_above_hull_meV_per_atom": 25, "cohesive_energy_eV_per_atom": 4.22, "band_gap_eV": 0.0, "states_at_fermi_level_per_eV_per_atom": 0.55, "unenhanced_sommerfeld_coefficient_mJ_per_K2_per_mol_of_atoms": 1.3, "density_g_per_cm3": 11.18, "volume_Å3_per_atom": 15.48, "magnetic_order": "none", "dimensions_of_bonding": 3, "is_polar": false, "nearest_neighbours_Å": {"Mo–Pd": 2.73, "Ag–Ag": 2.78}, "neighbours": {"Mo": "8 Pd at 2.73 Å and 4 Mo at 2.78 Å [cuboctahedron]", "Pd": "4 Mo at 2.73 Å, 4 Pd at 2.78 Å and 4 Ag at 2.88 Å [cuboctahedron]", "Ag": "4 Ag at 2.78 Å and 8 Pd at 2.88 Å [cuboctahedron]"}, "lowest_mixture_of_other_formulas": [{"formula": "MoPd2", "space_group": "Immm", "share_of_atoms": 0.625, "formation_energy_eV_per_atom": -0.079, "structure_is_from": "the Materials Project"}, {"formula": "PdAg3", "space_group": "P4/mmm", "share_of_atoms": 0.333, "formation_energy_eV_per_atom": -0.075, "structure_is_by_analogy": true}, {"formula": "Mo", "share_of_atoms": 0.042}], "energy_above_that_mixture_meV_per_atom": 25}, "notes_on_the_results": {"notes": ["No lower state came from starting with parallel or opposed spins."]}, "run_times": {"relaxation_and_ground_state": ["The learned potential PET-MAD, first guess at the structure, which DFT may not use (4 atoms): 13 s on 4 vCPUs (Intel Xeon).", "r²SCAN single point, 12 runs: from 5 s (4 atoms, 128 k-points, spin-polarised) to 27 s (8 atoms, 400 k-points, spin-polarised, light settings) on 4 vCPUs (AMD EPYC), summing to 1.8 min.", "r²SCAN relaxation (4 atoms, 588 k-points, 5 steps): 9 s on 4 vCPUs (AMD EPYC).", "r²SCAN relaxation (4 atoms, 3,380 k-points, 5 steps): 12 s on 16 vCPUs (AMD EPYC).", "r²SCAN single point with band energies (4 atoms, 726 k-points, bands at 313 k-points): 13 s on 4 vCPUs (AMD EPYC).", "Together these used 13 vCPU-minutes."]}}